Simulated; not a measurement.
{"material": "A free film of tetragonal (P4₂/nmc) HfO2 with (101) faces, 6 layers of cations thick, at its crystal's own lattice, bare, doped with 1 × (2 Lu for Hf and 1 O vacancy) in the cell", "series": ["A free film of tetragonal (P4₂/nmc) HfO2 with (101) faces, 6 layers of cations thick, at its crystal's own lattice, bare, doped with 1 × (a dopant's neutral group) in the cell. What changes is the dopant.", "A free film of HfO2, 6 layers of cations thick, with 4 in each, at its crystal's own lattice, doped with 1 × (2 Lu for Hf and 1 O vacancy) in the cell. What changes is the phase and its face.", "A free film of a compound in the phase tetragonal (P4₂/nmc) with (101) faces, 6 layers of cations thick, at its crystal's own lattice, bare, doped with 1 × (2 Lu for the host's cation and 1 O vacancy) in the cell. What changes is the compound."], "method": "Plane-wave PAW DFT in VASP 6.6.1, with static nuclei and a 600 eV cutoff, on a neutral periodic film of Hf22Lu2O47 with 14 Å of vacuum and a dipole correction. It was cut from the crystal's r²SCAN+rVV10 structure (indexed on a cell of 3.565, 3.565 and 5.157 Å at 90.0°, 90.0° and 90.0°), with a face of 7.131 × 7.212 Å at 60.4°. The 4f shell of Lu is held in the core. Energies are on a 1×2 k-mesh that is shifted off Γ. Levels are on a 2×2 one with Γ, which can miss a band's edge, and so are HSE06's energies, as differences from r²SCAN+rVV10's. One-shot HSE06 is HSE06's energy and levels on r²SCAN+rVV10's orbitals, without self-consistency. There is no vibrational energy, substrate or electrode. The cell has 24 cation sites, 4 in each layer, so the dopants aren't dilute. At each depth the learned potential PET-MAD, with an electrostatic term of ours, searched their sites and surroundings, from the undoped film's r²SCAN+rVV10 structure. The dopants stay in the named layers of cations, or for an anion beside them, and anything that only balances their charge may lie about a layer further. The middle is only 2 layers under a face's, so it isn't the bulk. It is both central layers, which dopants may share, so the sign of the vacuum's step there can depend on which the search took. r²SCAN+rVV10 relaxed the lowest few, with every atom free and steps from PET-MAD, and the other functionals' values are single points on the lowest that keeps the phase, or failing that the lowest. For the solution energy the undoped film takes up 2 cations of bixbyite Lu2O3 and gives off 2 cations of monoclinic HfO2. By our own mark, a doped film keeps its phase if the bonds of the half of its cations that lie furthest from the dopants are, as vectors, within 0.16 Å of the undoped film's on average.", "known_errors": ["r²SCAN+rVV10's segregation energies, against 4 estimated from annealed surfaces (Y in ZrO2 and Al2O3, Ca in MgO and Mg in Al2O3): 143% off on average (our mark is 50%), and 3 are too large in size; 4 of 4 have the right sign. This missed our marks. Their trends across dopants, and the solution energies, are unchecked.", "The crystals' ionisation energies in HSE06, one-shot or self-consistent, against 9 from photoemission on oxides and GaN: 7% off on average (our mark is 10%), and 3 are too large in size; the changes between them are 71% off (mark 50%), and 24 of 27 go the right way. This missed our marks.", "A search with twice the effort, from another seed, found a lower form, by over 0.05 eV a cell, in 3 of 35 of the dopants' depths that keep their phase. The largest gain was 1.05 eV a cell, or 70% of their mean solution energy.", "In PBEsol, Quantum ESPRESSO's energies for each area differ from VASP's by 1.1% on average, in 82 of our bare films.", "On average over the 348 of our bare HfO2 films that had both, one-shot HSE06 differs from self-consistent HSE06 by 0.3% in the energy for each area, +0.05 eV (+0.6%) in the ionisation energy and +0.13 eV (+2.5%) in the gap.", "Another code, our DFT code, with its own PAW files, puts the polar, antipolar and tetragonal crystals' r²SCAN+rVV10 energies over the monoclinic's within 2.1 meV per cation of VASP's, and within 3.5%.", "A dopant's own empty level may be further off. One-shot gaps are wider than self-consistent ones by 10% in TiO2, 32% in CeO2, and within 5% of them in our other compounds that had both.", "A doped film often has several nearly tied forms, and which is lowest can change the vacuum's step by 1 eV, or as much as its whole size."], "doubts": ["Some of these results are doubtful; see the notes after them."], "thickness_at_the_crystal's_density_nm": 1.76, "segregation_energy_eV_per_Lu": {"about": "The film's energy with the dopants there, over that with them in its middle.", "in the top layer": {"r²SCAN+rVV10": -0.124, "r²SCAN": -0.087, "PBEsol": -0.081, "LDA": -0.089, "one-shot HSE06": -0.062, "methods_agree_on_the_sign": "yes"}, "in the second layer": {"r²SCAN+rVV10": -0.1, "r²SCAN": -0.073, "PBEsol": -0.112, "LDA": -0.147, "one-shot HSE06": -0.053, "methods_agree_on_the_sign": "yes"}}, "about_the_edges": "Against the vacuum beside each face. The film's own edges are its last filled and first empty levels, wherever in the film they lie.", "the_undoped_film's_own_edges_eV": {"r²SCAN+rVV10": {"top": {"ionisation_energy": 7.16, "electron_affinity": 2.4}, "bottom": {"ionisation_energy": 7.15, "electron_affinity": 2.4}, "gap": 4.76}, "one-shot HSE06": {"top": {"ionisation_energy": 7.91, "electron_affinity": 1.93}, "bottom": {"ionisation_energy": 7.9, "electron_affinity": 1.93}, "gap": 5.97}}, "about_the_sites": "Coordinations are Hoppe's effective ones, with their weighted bond lengths, and charges are Bader's. A vacancy's place is the undoped film's O site that is left over when the others are paired with the doped film's anions. Those often move so that two or more sites share the vacancy, and another of them, a few Å away, could then as well have been given.", "with_the_dopants": {"in the top layer": {"search": "PET-MAD relaxed 814 starts, of which 476 left the phase, and r²SCAN+rVV10 relaxed 6. Of PET-MAD's starts, 8 came from the forms that like dopants or hosts take. The others ended -0.87 (out of the phase), -0.86 (out of the phase), -0.86 (out of the phase), -0.86 (out of the phase) and +0.14 eV from this one.", "r²SCAN+rVV10_change_in_the_bonds_far_from_them_A": 0.02, "that_change_in_each_layer_from_the_top_A": [0.46, 0.27, 0.11, 0.04, 0.01, 0.01], "solution_energy_eV_per_Lu": {"r²SCAN+rVV10": -0.593, "r²SCAN": -0.615, "PBEsol": -0.562, "LDA": -0.531, "one-shot HSE06": -0.665, "methods_agree_on_the_sign": "yes"}, "change_from_the_undoped_film_in_the_top's_vacuum_over_the_bottom's_eV": {"r²SCAN+rVV10": -0.23, "r²SCAN": -0.23, "PBEsol": -0.26, "LDA": -0.26}, "the_film's_own_edges_eV": {"r²SCAN+rVV10": {"top": {"ionisation_energy": 6.71, "electron_affinity": 2.11}, "bottom": {"ionisation_energy": 6.93, "electron_affinity": 2.34}, "gap": 4.6}, "one-shot HSE06": {"top": {"ionisation_energy": 7.47, "electron_affinity": 1.64}, "bottom": {"ionisation_energy": 7.7, "electron_affinity": 1.87}, "gap": 5.83}}, "r²SCAN+rVV10_sites": [{"what": "Lu", "depth_under_the_top_layer_A": -0.08, "coordination": 5.9, "bond_A": 2.217, "bader_charge_e": 2.14}, {"what": "Lu", "depth_under_the_top_layer_A": 0.12, "distances_to_those_before_A": [3.57], "coordination": 6.3, "bond_A": 2.275, "bader_charge_e": 2.16}, {"what": "O vacancy", "depth_under_the_top_layer_A": 0.72, "distances_to_those_before_A": [2.19, 4.03]}]}, "in the second layer": {"search": "PET-MAD relaxed 845 starts, of which 349 left the phase, and r²SCAN+rVV10 relaxed 4. Of PET-MAD's starts, 8 came from the forms that like dopants or hosts take. The others ended -0.56 (out of the phase), +0.00 and +0.00 eV from this one.", "r²SCAN+rVV10_change_in_the_bonds_far_from_them_A": 0.02, "that_change_in_each_layer_from_the_top_A": [0.51, 0.3, 0.09, 0.04, 0.02, 0.01], "solution_energy_eV_per_Lu": {"r²SCAN+rVV10": -0.569, "r²SCAN": -0.601, "PBEsol": -0.594, "LDA": -0.589, "one-shot HSE06": -0.656, "methods_agree_on_the_sign": "yes"}, "change_from_the_undoped_film_in_the_top's_vacuum_over_the_bottom's_eV": {"r²SCAN+rVV10": -1.02, "r²SCAN": -1.02, "PBEsol": -0.94, "LDA": -0.93}, "the_film's_own_edges_eV": {"r²SCAN+rVV10": {"top": {"ionisation_energy": 6.14, "electron_affinity": 1.82}, "bottom": {"ionisation_energy": 7.16, "electron_affinity": 2.84}, "gap": 4.32}, "one-shot HSE06": {"top": {"ionisation_energy": 6.89, "electron_affinity": 1.56}, "bottom": {"ionisation_energy": 7.91, "electron_affinity": 2.58}, "gap": 5.33}}, "r²SCAN+rVV10_sites": [{"what": "Lu", "depth_under_the_top_layer_A": 2.89, "coordination": 7.4, "bond_A": 2.276, "bader_charge_e": 2.15}, {"what": "Lu", "depth_under_the_top_layer_A": 2.92, "distances_to_those_before_A": [3.6], "coordination": 7.5, "bond_A": 2.267, "bader_charge_e": 2.15}, {"what": "O vacancy", "depth_under_the_top_layer_A": 0.69, "distances_to_those_before_A": [4.05, 4.17]}]}, "in the middle": {"search": "PET-MAD relaxed 499 starts, of which 497 left the phase, and r²SCAN+rVV10 relaxed 5. Of PET-MAD's starts, 12 came from the forms that like dopants or hosts take. None kept it in PET-MAD's first search, so one of DFT's starts had the dopants simply put in the undoped film. The others ended +0.09 (out of the phase), +0.39 (out of the phase), +0.98 (out of the phase) and +0.98 (out of the phase) eV from this one.", "r²SCAN+rVV10_change_in_the_bonds_far_from_them_A": 0.44, "that_change_in_each_layer_from_the_top_A": [0.37, 0.36, 0.51, 0.49, 0.5, 0.49], "solution_energy_eV_per_Lu": {"r²SCAN+rVV10": -0.469, "r²SCAN": -0.527, "PBEsol": -0.481, "LDA": -0.442, "one-shot HSE06": -0.603, "methods_agree_on_the_sign": "yes"}, "change_from_the_undoped_film_in_the_top's_vacuum_over_the_bottom's_eV": {"r²SCAN+rVV10": 1.04, "r²SCAN": 1.04, "PBEsol": 0.94, "LDA": 0.94}, "the_film's_own_edges_eV": {"r²SCAN+rVV10": {"top": {"ionisation_energy": 7.23, "electron_affinity": 3.18}, "bottom": {"ionisation_energy": 6.19, "electron_affinity": 2.14}, "gap": 4.05}, "one-shot HSE06": {"top": {"ionisation_energy": 7.97, "electron_affinity": 2.75}, "bottom": {"ionisation_energy": 6.94, "electron_affinity": 1.71}, "gap": 5.22}}, "r²SCAN+rVV10_sites": [{"what": "Lu", "depth_under_the_top_layer_A": 8.59, "coordination": 6.8, "bond_A": 2.235, "bader_charge_e": 2.15}, {"what": "Lu", "depth_under_the_top_layer_A": 5.88, "distances_to_those_before_A": [3.5], "coordination": 6.9, "bond_A": 2.252, "bader_charge_e": 2.14}, {"what": "O vacancy", "depth_under_the_top_layer_A": 6.42, "distances_to_those_before_A": [4.17, 4.02]}]}}, "r²SCAN+rVV10_structure_with_the_dopants_in_the_top_layer": {"cell_A": [[7.131, 0.0, 0.0], [3.565, 6.269, 0.0], [0.0, 0.0, 30.4]], "fractional_positions": {"O": "0.6280 0.2694 0.7701; 0.1226 0.2226 0.7610; 0.5932 0.7540 0.7609; 0.1505 0.7874 0.7598; 0.7849 0.9353 0.7172; 0.2934 0.4132 0.7131; 0.7827 0.4107 0.7096; 0.4061 0.6600 0.6765; 0.9926 0.0562 0.6691; 0.4599 0.0495 0.6679; 0.9380 0.6150 0.6666; 0.6089 0.2846 0.6312; 0.1189 0.2777 0.6220; 0.1411 0.7297 0.6138; 0.6187 0.7164 0.6131; 0.7590 0.9538 0.5783; 0.2718 0.9499 0.5707; 0.8137 0.3725 0.5673; 0.3145 0.3865 0.5661; 0.9463 0.6094 0.5281; 0.4515 0.6069 0.5259; 0.9629 0.0384 0.5168; 0.4800 0.0483 0.5168; 0.1089 0.2709 0.4791; 0.6120 0.2717 0.4774; 0.1498 0.7019 0.4693; 0.6493 0.7074 0.4692; 0.2839 0.9324 0.4305; 0.7856 0.9308 0.4298; 0.8150 0.3701 0.4208; 0.3102 0.3682 0.4206; 0.4519 0.5925 0.3817; 0.9519 0.5930 0.3813; 0.4837 0.0327 0.3731; 0.9831 0.0343 0.3731; 0.6217 0.2561 0.3327; 0.1222 0.2560 0.3326; 0.1487 0.7002 0.3249; 0.6484 0.6997 0.3248; 0.2891 0.9184 0.2867; 0.7893 0.9185 0.2866; 0.8193 0.3611 0.2792; 0.3191 0.3617 0.2791; 0.9589 0.5808 0.2361; 0.4591 0.5807 0.2361; 0.4806 0.0343 0.2300; 0.9811 0.0342 0.2299", "Lu": "0.4609 0.0951 0.7435; 0.9428 0.5895 0.7369", "Hf": "0.4597 0.5780 0.7415; 0.9328 0.1041 0.7410; 0.7858 0.9339 0.6481; 0.2837 0.4348 0.6467; 0.7997 0.4233 0.6427; 0.2917 0.9230 0.6377; 0.1291 0.2566 0.5467; 0.1346 0.7432 0.5461; 0.6267 0.7519 0.5460; 0.6327 0.2398 0.5453; 0.4676 0.5706 0.4500; 0.9637 0.0718 0.4496; 0.9676 0.5675 0.4492; 0.4664 0.0710 0.4490; 0.3032 0.8934 0.3541; 0.8035 0.8941 0.3540; 0.8008 0.3988 0.3523; 0.3003 0.3992 0.3522; 0.1416 0.2181 0.2601; 0.6412 0.2185 0.2601; 0.6333 0.7318 0.2569; 0.1332 0.7320 0.2569"}}, "notes_on_the_results": {"doubts": ["The film with the dopants in the top layer is only metastable. Another, in which the bonds far from them change by 0.49 Å, lies 0.87 eV a cell lower in r²SCAN+rVV10. No barrier towards the lower film was calculated, so this one may only rest on a shoulder on the way there.", "The film with the dopants in the second layer is only metastable. Another, in which the bonds far from them change by 0.49 Å, lies 0.56 eV a cell lower in r²SCAN+rVV10. No barrier towards the lower film was calculated, so this one may only rest on a shoulder on the way there.", "No film that was relaxed with the dopants in the middle keeps its phase: the bonds far from them change by 0.44 Å. So the values there, and the segregation energies that count from them, include that rearrangement of the film, and depend on the search.", "The undoped film may have such a lower form too, whether or not its own record has found one, so this doesn't show that the dopants cause it."]}, "run_times": ["a crystal's r²SCAN+rVV10 relaxation in VASP, with steps from PET-MAD (12 atoms): 264 s on 8 vCPUs (AMD EPYC).", "a search of the faces with the learned potential PET-MAD, 2 runs (72 atoms): 217 to 561 s each on 16 vCPUs (AMD EPYC).", "a film's r²SCAN+rVV10 relaxation in VASP, with steps from PET-MAD, 37 runs (71 to 72 atoms): 789 to 3,489 s each on 16 vCPUs (AMD EPYC, Intel Xeon).", "a search of the dopants' sites with the learned potential PET-MAD, 12 runs (71 atoms): 292 to 849 s each on 32 vCPUs (AMD EPYC, Intel Xeon).", "a search of the dopants' sites with the learned potential PET-MAD, 4 runs (71 atoms): 141 to 213 s each on 8 vCPUs (AMD EPYC, Intel Xeon).", "a film's single points in VASP, in r²SCAN+rVV10, r²SCAN, PBEsol and the LDA, with Bader's charges by critic2, 4 runs (71 to 72 atoms): 1,352 to 3,329 s each on 16 vCPUs (AMD EPYC, Intel Xeon).", "a film's one-shot HSE06 single point in VASP, after one in r²SCAN+rVV10, 4 runs (71 to 72 atoms): 1,019 to 1,877 s each on 32 vCPUs (AMD EPYC).", "a crystal's single points in VASP, in r²SCAN+rVV10, r²SCAN, PBEsol and the LDA, with Bader's charges by critic2 (12 atoms): 244 s on 8 vCPUs (AMD EPYC).", "a crystal's one-shot HSE06 single point in VASP, after one in r²SCAN+rVV10, 2 runs (12 atoms): 135 to 234 s each on 8 vCPUs (AMD EPYC).", "a crystal's r²SCAN+rVV10 relaxation in VASP, with steps from PET-MAD (40 atoms): 1,282 s on 32 vCPUs (Intel Xeon).", "a crystal's single points in VASP, in r²SCAN+rVV10, r²SCAN, PBEsol and the LDA, with Bader's charges by critic2 (40 atoms): 1,402 s on 32 vCPUs (Intel Xeon).", "a crystal's one-shot HSE06 single point in VASP, after one in r²SCAN+rVV10 (40 atoms): 975 s on 16 vCPUs (AMD EPYC).", "a crystal's r²SCAN+rVV10 relaxation in VASP, with steps from PET-MAD (12 atoms): 473 s on 16 vCPUs (AMD EPYC).", "a crystal's single points in VASP, in r²SCAN+rVV10, r²SCAN, PBEsol and the LDA, with Bader's charges by critic2 (12 atoms): 176 s on 16 vCPUs (AMD EPYC)."]}